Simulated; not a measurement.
{"title": "HCl breaking the last Ge–Si back bond of (*Si)Ge(OH)₃, on Si(111), with one H on each top Si atom", "sort": "cleavage of the last back bond", "process": "chemical etching, by neutral molecules or atoms in a vacuum, with no ions, light or solvent", "equation": "(*Si)Ge(OH)₃ + HCl(g) → *SiH + GeCl(OH)₃(g)", "notation": "A star marks an atom that is bound to the rest of the solid, a dot a dangling bond, and (g) one molecule or atom in the gas.", "surface": "Si(111), with one H on each top Si atom. In place of one H, a further Ge atom with OH, OH and OH was bound to the surface.", "molecules": ["HCl, hydrogen chloride"], "series": [{"series": "A molecule breaks one of a surface atom's bonds (the proton's relay: none; the surface: Si(111), with one H on each top Si atom; the site: 1; the bond: to *Si (a back bond); the atom's end groups: (OH)₃; the atom's bonds to the solid: 1; the added atom: Ge)", "what_changes": "the etchant", "here": "HCl"}, {"series": "A molecule breaks one of a surface atom's bonds (the etchant: HCl; the proton's relay: none; the surface: Si(111), with one H on each top Si atom; the site: 1; the bond: to *Si (a back bond); the atom's bonds to the solid: 1; the added atom: Ge)", "what_changes": "the atom's end groups", "here": "(OH)₃"}], "method": {"slab": "The slab was cut from the bulk crystal, with 3 bilayers and an H-capped back. The lowest bilayer and its H are held. For this record DFT relaxed all but the 27 held atoms of the slab's 78 (GeSi₅₄H₂₀O₃), in a periodic cell of 11.53 by 11.53 Å at 120° (1.15 nm²) that is 27.5 Å high. The cell's sides and the held atoms' places were set beforehand, with our DFT code, another plane-wave PAW code.", "dft": "Plane-wave PAW DFT in VASP 6.6.1, with a cutoff of 500 eV, a 2×2 mesh of k-points shifted from Γ by 0.5 and 0.5 of a step, Gaussian smearing of 0.01 eV and a dipole correction. Each gas is one molecule in a box, at the same cutoff. The PAW datasets are VASP's Cl_h, Ge_d, H_GW, O_GW_new and Si, whose projectors are applied in real space on slabs. Structures were converged on r²SCAN+rVV10's own forces, to 0.03 eV/Å unless a doubt says otherwise, by our optimiser, in which a learned potential only chooses the next point. Each energy is then a single point from a fresh start, with its total moment held at a whole number. Where a closed shell on a slab had orbitals that polarise easily, or a narrow gap, a start with opposed moments was tried too, and a triplet if that won, if the gap was narrow or, in r²SCAN+rVV10, if one atom had filled and empty levels close together. A molecule with a small gap was tried at other total moments. Other methods began from r²SCAN+rVV10's moments, and on a slab kept an open shell's total. The lowest state is given, and that search can miss a lower one. The values in HSE06-D3(BJ), rev-vdW-DF2 and RPBE are such single points on r²SCAN+rVV10's structures, and not those methods' own minima or saddles. RPBE has no dispersion term, so can put a state that dispersion binds, as it does a large adsorbed molecule, far too high. The values on a finer k-mesh are single points on the same structures. Short launches in RPBE start each run, seed its spins, and print the charges of r²SCAN+rVV10's orbitals, which they then hold still. Their energies and forces, of which VASP can warn, aren't used. HSE06's exact exchange is on VASP's coarser grid (PRECFOCK = Fast), which by an estimate puts about 1% of such cases off by 0.02 to 0.05 eV, or over 10% of a small value.", "search": "Paths were searched with the potential PET-MAD (PET-MAD-S 1.6, learned from r²SCAN without spin), with D3(BJ) added. From 1 choice of reacting atoms it relaxed 133 poses with the bonds half made, tried to climb from 18 of them to saddles, and drove the bonds from 10 other starts, and found 18 paths, repeats included. 3 of the lowest paths were then tried in DFT. The record gives one that runs downhill from the gas if there is one, and otherwise the lowest, preferring those without side reactions. Each saddle has a negative curvature in DFT, and was followed down on both sides. A lower path, or another reaction altogether, may exist. Any barrier between the gas and the path's start wasn't searched for in DFT. Beside those counts, a second search from 38 new starts, with another learned potential, offered DFT one further path. The lowest product was also sought by a second search, from new starts.", "clusters": "A value “on a cluster” is the slab's in HSE06-D3(BJ), plus the named method's less HSE06-D3(BJ)'s on H13ClGeO3Si4, which is cut from each structure around the reacting atoms, with H on its 9 cut bonds. A gas is its own cluster. Those runs are PySCF's, all-electron and scalar-relativistic (X2C), with density fitting and no counterpoise correction. The functionals are in x2c-TZVPPall with added diffuse functions, and the VV10 and rVV10 terms are evaluated on densities that were converged without them. CCSD(T) is on restricted Hartree–Fock orbitals in x2c-TZVPPall, with a frozen core, and without the empty natural orbitals that MP2 and HSE06 hardly fill. MP2 adds those orbitals and the step to x2c-QZVPPall with diffuse functions, without extrapolating. Whatever the cluster leaves out, such as most of a molecule's binding by dispersion, stays the hybrid's. As a test of the cut, the change from r²SCAN+rVV10 to HSE06-D3(BJ) in the barrier differs by 0.02 eV between cluster and slab, or 1% of that value. In six steps of deposition, ωB97M-V's values on a cluster lay a mean 0.07 eV (6%) from its values on the whole slab in our DFT code, mostly binding more, and 0.19 eV (25%) for one adsorption.", "zero_point_terms": "They are harmonic, from the vibrations of 13 atoms at and around the reacting bonds, with all the others held. DFT's are from central differences of 0.03 Å, which soften the turning of an X–H, so that a free H₂'s or HF's reads up to about 200i cm⁻¹. "}, "known_errors": ["Where 17 saddles from the same search were set against experiments, mostly for small molecules on silicon and metals, r²SCAN+rVV10's energy from the gas was off by 0.38 eV on average (70% of their mean size), and too low in 16. Against seven measured activation energies of eliminations from silanes, halodisilanes and germanes in the gas, r²SCAN+rVV10 with zero-point terms was off by 0.18 eV on average (8%), and missed our mark on the changes between like reactions (0.28 eV off, or about 100% of their mean size). On those molecules ωB97M-V (7%) and CCSD(T) (5%) met our marks. The highest step of one atom's removal didn't predict the measured activation energies of eight whole etches of Si and SiO₂, and missed our mark. Three of those, all by halogens or their atoms, had a stage for which no path to a stable product was found, and the other five were off by 0.8 eV on average (about 80%). These checks, and any counts of repeated searches, are from calculations in our DFT code, another code. The quickest 26 of 28 steps that were searched afresh in both codes had the same sort of outcome, though in one a search found only a part of the path. Their r²SCAN+rVV10 barriers and other energies differed by a mean 0.018 eV (under 2%), and by at most 0.05 eV but for two reaction energies (0.13 and 0.28 eV), whose searches probably found different products. The other 2 weren't compared.", "In a random 44 steps with a whole barrier, a harder search from another seed moved that by a mean 0.04 eV (3%), and lowered no highest saddle by over 0.05 eV, but in two it found only a barrier 0.3 or 0.5 eV (5 or 48%) higher. Of eight with a partial or stray path, it lowered one by 1.05 eV (75% of those barriers' mean). Of 11 with no barrier, it gave a saddle in one. ", "Energies are electronic ones, extrapolated to no smearing, with no zero-point, thermal or entropy terms and no spin–orbit coupling. They hold for this slab and coverage, and the slab's size wasn't varied for this case."], "reacting_bonds": {"mechanism_searched": "The reacting Ge atom gains Cl, and the Si atom from which it parts gains H.", "site_and_mechanism": "directly", "bonds_to_form": ["Ge72–Cl79", "Si46–H80"], "bonds_to_break": ["Cl79–H80", "Ge72–Si46"]}, "outcome": "One saddle was found on the path.", "values": [{"quantity": "barrier", "definition": "The energy of the saddle less that of the path's start.", "eV": {"r²SCAN+rVV10": 1.64, "CCSD(T) on a cluster": 1.93, "HSE06-D3(BJ)": 1.78, "rev-vdW-DF2": 1.61, "RPBE": 1.89, "ωB97M-V on a cluster": 1.92, "r²SCAN+rVV10 on a finer k-mesh": 1.64}, "agreement": "The slab's 3 methods with dispersion span 0.17 eV, or 10% of r²SCAN+rVV10's value.", "zero_point_term_to_add_eV": {"r²SCAN+rVV10": -0.05}}, {"quantity": "saddle's energy from the gas", "definition": "The energy of the saddle less that of the reactants apart. It's negative where the saddle lies below the gas's level.", "eV": {"r²SCAN+rVV10": 1.18, "CCSD(T) on a cluster": 1.59, "HSE06-D3(BJ)": 1.33, "rev-vdW-DF2": 1.17, "RPBE": 1.75, "ωB97M-V on a cluster": 1.54, "r²SCAN+rVV10 on a finer k-mesh": 1.18}, "agreement": "The slab's 3 methods with dispersion agree on the sign, and span 0.16 eV, or 14% of r²SCAN+rVV10's value. RPBE, without dispersion, has the same sign as r²SCAN+rVV10.", "zero_point_term_to_add_eV": {"r²SCAN+rVV10": 0.01}}, {"quantity": "reverse barrier", "definition": "The energy of the saddle less that of the path's end.", "eV": {"r²SCAN+rVV10": 1.59, "CCSD(T) on a cluster": 1.95, "HSE06-D3(BJ)": 1.65, "rev-vdW-DF2": 1.47, "RPBE": 2.06, "ωB97M-V on a cluster": 1.92, "r²SCAN+rVV10 on a finer k-mesh": 1.59}, "agreement": "The slab's 3 methods with dispersion span 0.18 eV, or 11% of r²SCAN+rVV10's value.", "zero_point_term_to_add_eV": {"r²SCAN+rVV10": -0.04}}, {"quantity": "adsorption energy", "definition": "The energy of the path's start less that of the reactants apart. It's negative where the gas binds, before it reacts. Only places near the reacting sites were searched.", "eV": {"r²SCAN+rVV10": -0.46, "CCSD(T) on a cluster": -0.34, "HSE06-D3(BJ)": -0.44, "rev-vdW-DF2": -0.44, "RPBE": -0.14, "ωB97M-V on a cluster": -0.37, "r²SCAN+rVV10 on a finer k-mesh": -0.46}, "agreement": "The slab's 3 methods with dispersion agree on the sign, and span 0.02 eV, or 4% of r²SCAN+rVV10's value. RPBE, without dispersion, has the same sign as r²SCAN+rVV10.", "zero_point_term_to_add_eV": {"r²SCAN+rVV10": 0.06}}, {"quantity": "reaction energy", "definition": "The energy of the products apart less that of the reactants apart. It's negative where the step releases energy. The surface after was relaxed from this path's end, and may not be in its lowest form.", "eV": {"r²SCAN+rVV10": -0.11, "CCSD(T) on a cluster": -0.03, "HSE06-D3(BJ)": 0.05, "rev-vdW-DF2": -0.01, "RPBE": -0.44, "ωB97M-V on a cluster": -0.04, "r²SCAN+rVV10 on a finer k-mesh": -0.11}, "agreement": "The slab's 3 methods with dispersion disagree on the sign, and span 0.16 eV, or 145% of r²SCAN+rVV10's value. RPBE, without dispersion, has the same sign as r²SCAN+rVV10.", "zero_point_term_to_add_eV": {"r²SCAN+rVV10": 0.03}}, {"quantity": "reaction energy before anything leaves", "definition": "The energy of the path's end less that of the reactants apart.", "eV": {"r²SCAN+rVV10": -0.4, "CCSD(T) on a cluster": -0.35, "HSE06-D3(BJ)": -0.32, "rev-vdW-DF2": -0.3, "RPBE": -0.31, "ωB97M-V on a cluster": -0.38, "r²SCAN+rVV10 on a finer k-mesh": -0.4}, "agreement": "The slab's 3 methods with dispersion agree on the sign, and span 0.10 eV, or 25% of r²SCAN+rVV10's value. RPBE, without dispersion, has the same sign as r²SCAN+rVV10.", "zero_point_term_to_add_eV": {"r²SCAN+rVV10": 0.05}}, {"quantity": "desorption energy of what leaves", "definition": "The energy of the products apart less that of the path's end. It includes the surface's relaxation afterwards, and no barrier to it was searched for.", "eV": {"r²SCAN+rVV10": 0.29, "CCSD(T) on a cluster": 0.32, "HSE06-D3(BJ)": 0.36, "rev-vdW-DF2": 0.29, "RPBE": -0.13, "ωB97M-V on a cluster": 0.33, "r²SCAN+rVV10 on a finer k-mesh": 0.29}, "agreement": "The slab's 3 methods with dispersion agree on the sign, and span 0.07 eV, or 24% of r²SCAN+rVV10's value. RPBE, without dispersion, has the opposite sign to r²SCAN+rVV10.", "zero_point_term_to_add_eV": {"r²SCAN+rVV10": -0.02}}], "rate_constants": {"about": "log₁₀ of rates in s⁻¹ over one saddle at one site, by harmonic transition-state theory. Each takes its method's energies, and r²SCAN+rVV10's quantum vibrations of the atoms that the zero-point terms cover, with those under 50 cm⁻¹ raised to that. The spread is that of the methods with dispersion. It isn't the whole error, since tunnelling, other paths, anharmonic motion and the other atoms' entropy are left out. None is given where a barrier is too low for the theory, or from a molecule that the method binds by under 3kT. They haven't been checked against measurements, and aren't rates of growth or etching.", "tables": [{"of": "From the gas over the saddle. It's for a free site and an ideal gas at 1 Torr, and holds while adsorbed molecules mostly desorb again. None is given where they would mostly fill the site.", "rates": [{"celsius": 25, "log10_per_second": {"r²SCAN+rVV10": -18.3, "CCSD(T) on a cluster": -25.2, "HSE06-D3(BJ)": -20.8, "rev-vdW-DF2": -18.0, "RPBE": -27.8, "ωB97M-V on a cluster": -24.3}, "spread_in_decades": 7.2}, {"celsius": 250, "log10_per_second": {"r²SCAN+rVV10": -9.8, "CCSD(T) on a cluster": -13.8, "HSE06-D3(BJ)": -11.3, "rev-vdW-DF2": -9.7, "RPBE": -15.3, "ωB97M-V on a cluster": -13.3}, "spread_in_decades": 4.1}, {"celsius": 600, "log10_per_second": {"r²SCAN+rVV10": -5.2, "CCSD(T) on a cluster": -7.6, "HSE06-D3(BJ)": -6.1, "rev-vdW-DF2": -5.1, "RPBE": -8.5, "ωB97M-V on a cluster": -7.3}, "spread_in_decades": 2.5}]}, {"of": "From the path's start over the saddle. The molecule can desorb instead, so this doesn't rank gases by how readily they react.", "rates": [{"celsius": 25, "log10_per_second": {"r²SCAN+rVV10": -15.1, "CCSD(T) on a cluster": -20.0, "HSE06-D3(BJ)": -17.3, "rev-vdW-DF2": -14.5, "RPBE": -19.3, "ωB97M-V on a cluster": -19.7}, "spread_in_decades": 5.5}, {"celsius": 250, "log10_per_second": {"r²SCAN+rVV10": -3.6, "CCSD(T) on a cluster": -6.3, "HSE06-D3(BJ)": -4.8, "rev-vdW-DF2": -3.2, "RPBE": null, "ωB97M-V on a cluster": -6.2}, "spread_in_decades": 3.1}, {"celsius": 600, "log10_per_second": {"r²SCAN+rVV10": 2.6, "CCSD(T) on a cluster": 1.0, "HSE06-D3(BJ)": 1.9, "rev-vdW-DF2": 2.8, "RPBE": null, "ωB97M-V on a cluster": 1.0}, "spread_in_decades": 1.8}]}, {"of": "Backwards from the path's end over the saddle. The molecule can desorb instead, so this doesn't rank gases by how readily they react.", "rates": [{"celsius": 25, "log10_per_second": {"r²SCAN+rVV10": -14.9, "CCSD(T) on a cluster": -21.0, "HSE06-D3(BJ)": -16.0, "rev-vdW-DF2": -12.8, "RPBE": null, "ωB97M-V on a cluster": -20.5}, "spread_in_decades": 8.2}, {"celsius": 250, "log10_per_second": {"r²SCAN+rVV10": -3.8, "CCSD(T) on a cluster": -7.3, "HSE06-D3(BJ)": -4.4, "rev-vdW-DF2": -2.6, "RPBE": null, "ωB97M-V on a cluster": -7.0}, "spread_in_decades": 4.7}, {"celsius": 600, "log10_per_second": {"r²SCAN+rVV10": 2.1, "CCSD(T) on a cluster": 0.0, "HSE06-D3(BJ)": 1.7, "rev-vdW-DF2": 2.8, "RPBE": null, "ωB97M-V on a cluster": 0.2}, "spread_in_decades": 2.8}]}]}, "notes": ["A separate search over sites and conformers found no product of this equation alone that lies more than 0.05 eV below this path's."], "states": {"about": "All of these are r²SCAN+rVV10's, unless a key names another method. An atom's number is its place in the cell, and a bonded neighbour is any atom within about 1.3 times the sum of the covalent radii, which at a saddle can be a mere contact. Energies count from the surface before the step, with any arriving gas far away. An imaginary wavenumber is from DFT's curvature along a direction that the optimiser's model gave, so its size is roughly a lower limit. Stiff vibrations are the harmonic ones above 1300 cm⁻¹, of the atoms around the reacting bonds alone. A slab's gap and edges are those of the whole thin slab at its k-points, surface states and underside included, so they aren't the material's own. Those points omit Γ, so they can overstate even the slab's gap, and serve only to compare states. Where a molecule has no bound empty level, its LUMO is a state of its box. The dipole is the whole cell's, and is positive where its positive end is on top. Bader's charges are left out where their basins were doubtful, and on a slab with covalent bonds between like atoms, where their signs can mislead. Hirshfeld's are on another scale, and are usually several times smaller. ", "in_order": [{"state": "the surface before the step", "is": "a minimum", "lengths_Å": {"Ge72–Si46": 2.37}, "stiff_vibrations_per_cm": [3768, 3784, 3790], "bonded_neighbours_Å": {"Si46": "Si43 2.34, Si45 2.34, Si37 2.34, Ge72 2.37", "Ge72": "O75 1.78, O73 1.78, O77 1.78, Si46 2.37"}, "hirshfeld_charges_e": {"Si46": 0.01, "Ge72": 0.45}, "gap_eV": {"r²SCAN+rVV10": 1.43, "HSE06-D3(BJ)": 1.85}, "band_edges_from_the_vacuum_eV": {"r²SCAN+rVV10": {"highest_filled": -5.17, "lowest_empty": -3.74}, "HSE06-D3(BJ)": {"highest_filled": -5.44, "lowest_empty": -3.59}}, "dipole_e_Å": -0.07}, {"state": "the arriving gas", "is": "a molecule of HCl", "lengths_Å": {"Cl79–H80": 1.28}, "stiff_vibrations_per_cm": [2979], "bonded_neighbours_Å": {"Cl79": "H80 1.28", "H80": "Cl79 1.28"}, "hirshfeld_charges_e": {"Cl79": -0.11, "H80": 0.11}, "homo_lumo_gap_eV": {"r²SCAN+rVV10": 7.79, "HSE06-D3(BJ)": 8.3}}, {"state": "the path's start", "is": "a minimum", "energy_eV": -0.46, "lengths_Å": {"Ge72–Cl79": 3.83, "Si46–H80": 4.39, "Cl79–H80": 1.34, "Ge72–Si46": 2.37}, "stiff_vibrations_per_cm": [2103, 3674, 3755, 3767], "bonded_neighbours_Å": {"Si46": "Si45 2.35, Si37 2.35, Si43 2.35, Ge72 2.37", "Ge72": "O75 1.77, O77 1.78, O73 1.83, Si46 2.37", "Cl79": "H80 1.34", "H80": "Cl79 1.34"}, "hirshfeld_charges_e": {"Si46": 0.01, "Ge72": 0.46, "Cl79": -0.14, "H80": 0.07}, "gap_eV": {"r²SCAN+rVV10": 1.43, "HSE06-D3(BJ)": 1.85}, "dipole_e_Å": -0.11}, {"state": "the saddle", "is": "a saddle", "energy_eV": 1.18, "lengths_Å": {"Ge72–Cl79": 2.8, "Si46–H80": 1.76, "Cl79–H80": 1.85, "Ge72–Si46": 2.72}, "angles_deg": {"H80–Cl79–Ge72": 40, "Si46–Ge72–Cl79": 81, "Cl79–H80–Si46": 163, "Ge72–Si46–H80": 42}, "imaginary_wavenumber_per_cm": 630, "stiff_vibrations_per_cm": [3695, 3696, 3703], "bonded_neighbours_Å": {"Si46": "H80 1.76, Si45 2.35, Si43 2.36, Si37 2.37, Ge72 2.72", "Ge72": "O75 1.75, O73 1.75, O77 1.76, H80 1.83, Si46 2.72", "Cl79": "none", "H80": "Si46 1.76, Ge72 1.83"}, "hirshfeld_charges_e": {"Si46": 0.05, "Ge72": 0.53, "Cl79": -0.21, "H80": -0.02}, "gap_eV": {"r²SCAN+rVV10": 1.43, "HSE06-D3(BJ)": 1.86}, "dipole_e_Å": -0.37}, {"state": "the path's end", "is": "a minimum", "energy_eV": -0.4, "lengths_Å": {"Ge72–Cl79": 2.15, "Si46–H80": 1.49, "Cl79–H80": 3.0, "Ge72–Si46": 4.35}, "stiff_vibrations_per_cm": [2168, 3763, 3790, 3801], "bonded_neighbours_Å": {"Si46": "H80 1.49, Si37 2.34, Si43 2.34, Si45 2.34", "Ge72": "O75 1.75, O73 1.75, O77 1.75, Cl79 2.15", "Cl79": "Ge72 2.15", "H80": "Si46 1.49"}, "hirshfeld_charges_e": {"Si46": 0.06, "Ge72": 0.58, "Cl79": -0.14, "H80": -0.08}, "gap_eV": {"r²SCAN+rVV10": 1.43, "HSE06-D3(BJ)": 1.85}, "dipole_e_Å": -0.04}, {"state": "the surface after the step", "is": "a minimum", "lengths_Å": {"Si46–H80": 1.5}, "stiff_vibrations_per_cm": [2145], "bonded_neighbours_Å": {"Si46": "H80 1.50, Si37 2.35, Si45 2.35, Si43 2.35", "H80": "Si46 1.50"}, "hirshfeld_charges_e": {"Si46": 0.06, "H80": -0.07}, "gap_eV": {"r²SCAN+rVV10": 1.43, "HSE06-D3(BJ)": 1.85}, "band_edges_from_the_vacuum_eV": {"r²SCAN+rVV10": {"highest_filled": -5.05, "lowest_empty": -3.62}, "HSE06-D3(BJ)": {"highest_filled": -5.27, "lowest_empty": -3.42}}, "dipole_e_Å": 0.0}, {"state": "the leaving gas", "is": "a molecule of GeH₃O₃Cl", "lengths_Å": {"Ge72–Cl79": 2.15}, "stiff_vibrations_per_cm": [3801, 3801, 3803], "bonded_neighbours_Å": {"Ge72": "O73 1.75, O77 1.75, O75 1.75, Cl79 2.15", "Cl79": "Ge72 2.15"}, "hirshfeld_charges_e": {"Ge72": 0.58, "Cl79": -0.16}, "homo_lumo_gap_eV": {"r²SCAN+rVV10": 6.49, "HSE06-D3(BJ)": 7.46}}]}, "structures": {"about": "Positions in Å of the reacting groups and the atoms that hold them, with the vacuum along +z. The minima and saddles are r²SCAN+rVV10's. The slab is periodic in its plane, so two bonded atoms may be printed a cell apart.", "the path's start": "Si37 5.79 5.56 13.77; Si43 1.91 5.56 13.76; Si45 3.84 2.19 13.77; Si46 3.85 4.44 14.45; Ge72 3.82 4.46 16.83; O73 5.35 3.73 17.49; H74 5.14 3.08 18.16; O75 3.64 6.05 17.61; H76 4.50 6.40 17.91; O77 2.51 3.48 17.52; H78 2.07 3.97 18.22; Cl79 6.88 6.04 18.49; H80 6.28 4.91 18.08", "the saddle": "Si37 5.80 5.57 13.80; Si43 1.89 5.56 13.82; Si45 3.85 2.19 13.81; Si46 3.85 4.44 14.51; Ge72 3.20 4.12 17.13; O73 4.11 2.90 18.00; H74 4.98 3.27 18.23; O75 2.58 5.61 17.81; H76 3.33 6.18 18.01; O77 1.71 3.25 16.77; H78 1.86 2.30 16.89; Cl79 5.63 5.49 17.42; H80 4.53 4.82 16.08", "the path's end": "Si37 5.77 5.55 13.75; Si43 1.91 5.55 13.76; Si45 3.84 2.22 13.77; Si46 3.85 4.45 14.50; Ge72 2.96 4.34 18.76; O73 2.44 4.28 20.42; H74 3.14 4.53 21.03; O75 2.73 5.96 18.16; H76 2.91 6.03 17.21; O77 1.97 3.26 17.80; H78 2.13 2.33 18.01; Cl79 5.02 3.74 18.67; H80 3.87 4.47 15.99"}, "run_times": ["relaxations with the learned potential PET-MAD and D3(BJ) (78 atoms): 125 s on 8 vCPUs (AMD EPYC).", "search for the step's paths with the learned potential PET-MAD and D3(BJ) (80 atoms): 2,076 s on 16 vCPUs (AMD EPYC).", "starts for a second search with the learned potential PET-MAD and D3(BJ) (80 atoms): 249 s on 8 vCPUs (AMD EPYC).", "searches for saddles and their ends with a learned potential, and not DFT (80 atoms): 86 s on one shared H100.", "single points on a second search's paths with the learned potential PET-MAD and D3(BJ) (80 atoms): 109 s on 4 vCPUs (AMD EPYC).", "search for the lowest product with the learned potential PET-MAD and D3(BJ) (80 atoms): 174 s on 16 vCPUs (AMD EPYC).", "first guesses at the step's saddles with the learned potential PET-MAD and D3(BJ) (80 atoms): 232 s on 16 vCPUs (AMD EPYC).", "relaxations with a learned potential, and not DFT (72 atoms): 17 s on one shared H100.", "checks of the proposed structures with the learned potential PET-MAD and D3(BJ) (80 atoms): 58 s on 8 vCPUs (AMD EPYC).", "single points of a molecule or a capped cluster in HSE06-D3(BJ), ωB97M-V, r²SCAN+rVV10, in a triple-zeta basis, in PySCF, 7 runs (2 to 22 atoms): 6 to 218 s each on 8 vCPUs (AMD EPYC).", "CCSD(T) of a molecule or a capped cluster in a triple-zeta basis, with MP2 in a quadruple-zeta one, in PySCF, 4 runs (20 to 22 atoms): 922 to 2,049 s each on 16 vCPUs (AMD EPYC, Intel Xeon).", "CCSD(T) of a molecule or a capped cluster in a triple-zeta basis, with MP2 in a quadruple-zeta one, in PySCF, 3 runs (2 to 14 atoms): 8 to 83 s each on 8 vCPUs (AMD EPYC)."]}